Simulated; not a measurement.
{"formula": "C8H20F6N4O6PRh2", "space_group": "P-1", "property": "magnetic ground state among collinear orders", "method": {"name": "r²SCAN+rVV10", "program": "dft", "known_error": "On insulators without a U in our tests, it told rightly whether a magnet has a net moment or is an antiferromagnet in 124 of 135, missed measured ordered moments by 0.4 μB on average, and gave an order to 9 of 22 that really have none. Its competing phases and elements may have used any of our builds. Put on one zero, their energies agreed within 0.13 meV per atom in nine of ten, but about one magnetic run in fifty ended in another state."}, "notes": ["The moments are spins alone, and a site's is that within a sphere whose radius is about 0.4 of its atom's shortest bond."], "caution": "Some of these results are doubtful; see the notes after them.", "structure": {"cell": {"a": 6.549, "b": 7.623, "c": 9.476, "alpha": 91.48, "beta": 92.31, "gamma": 110.44}, "sites": [["N", "2i", 0.1103, 0.6566, 0.7092], ["N", "2i", 0.3119, 0.5843, 0.3856], ["H", "2i", 0.1077, 0.7497, 0.7868], ["H", "2i", 0.1958, 0.045, 0.4169], ["H", "2i", 0.2108, 0.165, 0.2872], ["H", "2i", 0.2463, 0.4722, 0.9502], ["H", "2i", 0.3792, 0.7172, 0.9328], ["H", "2i", 0.3729, 0.153, 0.7176], ["H", "2i", 0.4478, 0.5623, 0.3526], ["H", "2i", 0.4261, 0.9266, 0.2048], ["H", "2i", 0.4394, 0.97, 0.6329], ["H", "2i", 0.5009, 0.5552, 0.8732], ["Rh", "2i", 0.0749, 0.3824, 0.4672], ["C", "2i", 0.231, 0.5563, 0.7413], ["C", "2i", 0.3189, 0.7573, 0.3793], ["C", "2i", 0.3477, 0.5792, 0.883], ["C", "2i", 0.4957, 0.8984, 0.3049], ["P", "1a", 0, 0, 0], ["O", "2i", 0.1715, 0.8111, 0.4334], ["O", "2i", 0.2331, 0.1757, 0.3891], ["O", "2i", 0.2506, 0.4312, 0.6551], ["F", "2i", 0.015, 0.1214, 0.8622], ["F", "2i", 0.1428, 0.1894, 0.0936], ["F", "2i", 0.2218, 0.9662, 0.9616]], "relaxed_in": "r²SCAN+rVV10", "starting_structure": "a measured one from the Crystallography Open Database"}, "values": {"magnetic_order": "ferromagnetic", "kind_of_order_is_decided_in_this_method": false, "net_moment_μB_per_formula_unit": 1.0, "magnetisation_T": 0.026, "site_moments_μB": {"Rh": 0.28}, "list_of_orders": [{"order": "spins opposed in none of the Rh–Rh pairs at 5.22 Å, all at 5.62 Å and none at 9.16 Å", "energy_meV_per_magnetic_atom": -0.1}, {"order": "spins opposed in none of the Rh–Rh pairs at 5.22 Å, all at 5.62 Å and all at 9.16 Å", "energy_meV_per_magnetic_atom": -0.1}, {"order": "spins opposed in all of the Rh–Rh pairs at 5.22 Å, none at 5.62 Å and none at 9.16 Å", "energy_meV_per_magnetic_atom": -0.1}, {"order": "spins opposed in all of the Rh–Rh pairs at 5.22 Å, none at 5.62 Å and all at 9.16 Å", "energy_meV_per_magnetic_atom": -0.1}, {"order": "parallel spins", "energy_meV_per_magnetic_atom": 0}]}, "ground_state": {"method": "r²SCAN+rVV10", "program": "dft", "energy_above_hull_meV_per_atom": 139}, "notes_on_the_results": {"notes": ["By their coarse meshes of k-points, the list's energies can be several meV off.", "The magnetic order is undecided, since the lowest states are too close to rank with confidence. One of them has opposed spins and no net moment, and the values are for another.", "No state is clearly lower than this one, of those found from 17 collinear starts. The list's distances and energies, per Rh, are from rougher runs with fewer k-points, on the structure relaxed from parallel spins. With the full k-points, and relaxed only where that promised a gain, the best other state lies 0.1 meV per Rh lower. That is so slight that parallel spins are shown by convention. The list leaves out further states, from 0.0 up.", "Where a spin is spread over several atoms, as here, the gap in r²SCAN+rVV10 was typically about half of HSE06's in our tests."]}}